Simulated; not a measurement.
{"formula": "Nb3AuC", "space_group": "Cmcm", "property": "optical response and colour of a metal", "method": {"name": "r²SCAN", "program": "dft", "known_error": "In our tests on 21 metals, its reflectance near 633 nm missed the measured one by 4 percentage points in the median, but by 19 to 28 in copper, TiN and AuAl₂, and in an earlier test by 38 in VN."}, "notes": ["The spectrum is that of independent particles, without local fields or spin–orbit coupling. The free electrons' damping isn't calculated, but taken as 0.1 eV. The transitions between bands are smeared by 0.1 eV, and their lifetimes, which would smooth peaks and dips, are left out.", "A reflectance is a flat surface's at normal incidence, and the colour is that of its mirror reflection in daylight. They and ε are means over polarisations. The film is free-standing and has that mean ε, and the sunlight is AM1.5G. The sphere is far smaller than the wavelength, and a value for a range is a mean over photon energy.", "r²SCAN puts the filled d bands of Au too high, so any transitions from them begin too low, in a true metal by some tenths of an eV.", "The lowest plasmon is taken as the first energy at which ε₁ rises through zero with an ε₂ under 2, or under 5 if that zero is sharp. The strongest peak of energy loss can lie far higher. Over 8 eV ε₁ often grazes zero, so the plasmon can be many eV wide, and another zero could have counted. Its energy hasn't been tested against measurement."], "structure": {"cell": {"a": 3.192, "b": 11.169, "c": 8.75}, "sites": [["Nb", "4c", 0, 0.0332, 0.25], ["Nb", "8f", 0, 0.3737, 0.0412], ["Au", "4c", 0, 0.7443, 0.25], ["C", "4a", 0, 0, 0]], "relaxed_in": "r²SCAN", "starting_structure": "a calculated one from the Alexandria database"}, "values": {"unscreened_plasma_energy_of_free_electrons_eV": 2.96, "least_unscreened_plasma_energy_over_polarisations_eV": 2.13, "polarisation_of_plasmon_and_onset": "along a", "lowest_plasmon_eV": 16.78, "interband_onset_eV": null, "reflectance_percent": {"450 nm": 53, "550 nm": 57, "633 nm": 56, "650 nm": 56}, "permittivity_at_633_nm": {"ε1": 3.4, "ε2": 26}, "interband_ε2": {"0.5 eV": 70, "0.75 eV": 51, "1 eV": 39, "1.25 eV": 38, "1.5 eV": 30, "2 eV": 26, "3 eV": 16, "5 eV": 11}, "colour_CIELAB": {"L*": 80, "a*": -2, "b*": 3, "C*": 4}, "sunlight_absorbed_by_an_opaque_piece_percent": 41, "daylight_through_a_10_nm_film_percent": 18, "width_of_hyperbolic_range_eV": 0.0, "absorption_of_a_small_sphere_in_water_um2_per_um3": {"400 to 700 nm": 13, "700 to 1350 nm": 4.1}, "mean_interband_ε2_from_800_to_2500_nm": 44}, "ground_state": {"method": "r²SCAN", "program": "dft", "energy_above_hull_meV_per_atom": 33, "magnetic_order": "none"}, "notes_on_the_results": {"notes": ["The free electrons' plasma energy is 2.96 eV (3.9 along a, 2.1 along b and 2.6 along c). The plasmon is given for light polarised along a, where the crystal conducts best. That polarisation's ε₁ first rises through zero at 1.71 eV, but with an ε₂ of 23 that is too damped to count as a plasmon. The lowest zero that is sharp, or has little loss, is the plasmon at 16.78 eV.", "For light polarised along a, the ε₂ of the transitions between bands is already over 1 at 0.3 eV, the lowest energy that is looked at, so no onset is given. A clear window, in which it stays under 1 just above the plasmon, is looked for only where the plasmon lies under 5 eV.", "At 633 nm, depending on the polarisation, it reflects 53% along a, 59% along b and 56% along c, a contrast of 6 points.", "The absorption of a small sphere of it in water has no strong, clear peak between 0.5 and 5 eV, but rises to 46 μm² per μm³ by 5 eV. The sphere's plasmon needs ε₁ near −3.5 and a small ε₂.", "From 2.83 eV to 5.78 eV, ε₁ is negative for one polarisation and positive for another, and that is the widest of several such stretches. But to count as hyperbolic it has to be larger in size than ε₂ in both, and no such range is 0.05 eV wide. Within that stretch it comes nearest at 5.31 eV, where ε is −2.0 + 8.9i along a, 0.01 + 11i along b and 2.2 + 9.8i along c."]}, "run_times": {"this_property": ["r²SCAN single point with independent-particle optics (10 atoms, 432 k-points, 216-point k-mesh for the optics, 142 bands, k·p interpolation between the k-points): 2.4 min on 4 vCPUs (AMD EPYC)."]}}